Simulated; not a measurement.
{"formula": "La3Mn4Sn4", "space_group": "Immm", "property": "relaxed structure and formation energy", "method": {"name": "r²SCAN", "program": "dft", "known_error": "On magnetic metals in our tests, it missed measured formation enthalpies by 0.08 eV per atom and volumes by 2% on average. Its competing phases and elements may have used one too. Put on one zero, their energies agreed within 0.13 meV per atom in nine of ten, but about one magnetic run in fifty ended in another state."}, "notes": ["A learned potential took the relaxation's first steps, and DFT finished it. No distortion of lower symmetry was looked for, except any that an order of spins or orbitals brings, so the crystal may be unstable against one.", "The values with spin–orbit coupling rest on a further run, with no atom moved and the spins started along c. All the others leave it out.", "The hull is built from a list of measured and predicted phases of these elements, in the same method. Most of those were relaxed by a learned potential and then loosely by DFT, which in a few left the potential's cell as it was.", "In our tests the cohesive energies of 22 transition metals missed by 0.4 eV per atom on average, and a compound carries its elements' errors in proportion.", "The states at the Fermi level are averaged over about 0.1 eV.", "A label such as La1 counts that element's sites, in the structure's order.", "Our list of phases has no other structure of this formula, so none was compared.", "r²SCAN puts grey tin, the reference for Sn, about 0.1 eV per atom too far below white tin, the metal (against the real difference in Mehl et al., arXiv:2010.07168). So a metal's formation energy can be about 0.1 eV too high for each Sn atom, as our fit to measured intermetallics also finds, with a wide scatter. That changes its energy above the hull only where elemental Sn is a competing phase.", "r²SCAN can give a metal moments that are too large, or that the real one lacks, and can choose the wrong order.", "r²SCAN's large moments on Mn made several metals' volumes over 5% too large in our tests."], "structure": {"cell": {"a": 4.711, "b": 7.553, "c": 15.347}, "sites": [["La", "2a", 0, 0, 0], ["La", "4j", 0.5, 0, 0.3733], ["Mn", "8l", 0, 0.3156, 0.3273], ["Sn", "4h", 0, 0.1954, 0.5], ["Sn", "4i", 0, 0, 0.2177]], "relaxed_in": "r²SCAN", "before_relaxation": {"source": "a calculated one from the Open Quantum Materials Database", "space_group": "Immm", "cell": {"a": 4.698, "b": 7.348, "c": 15.394}, "sites": [["La", "2a", 0, 0, 0], ["La", "4j", 0.5, 0, 0.3701], ["Mn", "8l", 0, 0.3164, 0.3289], ["Sn", "4h", 0, 0.1981, 0.5], ["Sn", "4i", 0, 0, 0.216]]}}, "values": {"formation_energy_eV_per_atom": -0.56, "energy_above_hull_meV_per_atom": 0, "cohesive_energy_eV_per_atom": 3.99, "band_gap_eV": 0.0, "states_at_fermi_level_per_eV_per_atom": 0.49, "unenhanced_sommerfeld_coefficient_mJ_per_K2_per_mol_of_atoms": 1.15, "density_g_per_cm3": 6.76, "volume_Å3_per_atom": 24.82, "magnetic_order": "antiferromagnetic", "kind_of_order_is_decided_in_this_method": true, "net_moment_μB_per_formula_unit": 0.0, "formation_energy_with_spin_orbit_eV_per_atom": -0.562, "band_gap_with_spin_orbit_eV": 0.0, "states_at_fermi_level_with_spin_orbit_per_eV_per_atom": 0.49, "dimensions_of_bonding": 3, "is_polar": false, "nearest_neighbours_Å": {"Mn–Mn": 2.79, "Mn–Sn": 2.8, "La–Sn": 3.29}, "neighbours": {"La1": "6 Sn (4 at 3.29 and 2 at 3.34 Å) and 8 Mn at 3.81 Å", "La2": "6 Sn (2 at 3.35 and 4 at 3.39 Å), 6 Mn (2 at 3.38 and 4 at 3.42 Å) and 1 La at 3.89 Å [2 more Sn at 4.03 Å]", "Mn": "1 Mn at 2.79 Å, 4 Sn (1 at 2.80, 2 at 2.82 and 1 at 2.92 Å) and 5 La (1 at 3.38, 2 at 3.42 and 2 at 3.81 Å) [2 more Mn at 3.49 Å]", "Sn1": "2 Mn at 2.80 Å, 1 Sn at 2.95 Å and 6 La (2 at 3.29 and 4 at 3.39 Å)", "Sn2": "6 Mn (4 at 2.82 and 2 at 2.92 Å) and 3 La (1 at 3.34 and 2 at 3.35 Å)"}, "lowest_mixture_of_other_formulas": [{"formula": "La3Sn4", "space_group": "Cmcm", "share_of_atoms": 0.636, "formation_energy_eV_per_atom": -0.861, "structure_is_from": "the Materials Project"}, {"formula": "Mn", "share_of_atoms": 0.364}], "energy_above_that_mixture_meV_per_atom": -12}, "notes_on_the_results": {"notes": ["The formation energy is relative to double hcp La, antiferromagnetic δ-Mn (lower in r²SCAN than its usual form) and grey Sn.", "The relaxed crystal is itself among the listed phases, one from our own calculations."]}, "run_times": {"relaxation_and_ground_state": ["r²SCAN single point, 4 runs (11 atoms, spin-polarised): from 14 s (45 k-points) to 26 s (160 k-points, light settings) on 4 vCPUs (AMD EPYC), summing to 89 s.", "r²SCAN single point, 18 runs (spin-polarised): from 10 s (11 atoms, 240 k-points, light settings) to 26 s (11 atoms, 384 k-points) on 16 vCPUs (AMD EPYC), summing to 5.3 min.", "r²SCAN relaxation, 3 runs (spin-polarised): from 18 s (11 atoms, 135 k-points, 6 steps) to 32 s (22 atoms, 80 k-points, 5 steps) on 16 vCPUs (AMD EPYC), summing to 81 s.", "r²SCAN single point with band energies (11 atoms, 384 k-points, bands at 175 k-points, spin-polarised): 48 s on 16 vCPUs (AMD EPYC).", "r²SCAN single point with density of states (11 atoms, 72 k-points, 576-point k-mesh for the density of states, spin-polarised): 27 s on 16 vCPUs (AMD EPYC).", "r²SCAN+SOC single point with density of states (11 atoms, 72 k-points, 576-point k-mesh for the density of states): 3.3 min on 16 vCPUs (AMD EPYC).", "Together these used 3.1 vCPU-hours."]}}